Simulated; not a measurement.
{"formula": "PrPd2O4", "space_group": "I4_1/a", "property": "relaxed structure and formation energy", "method": {"name": "r²SCAN", "program": "our DFT code", "known_error": "On compounds of trivalent lanthanides with 4f in the core in our tests, it missed measured volumes by 1.5% and five formation enthalpies by 0.1 eV per atom on average. Its competing phases and elements may have used any of our builds. Put on one zero, their energies agreed within 0.13 meV per atom in nine of ten, but about one magnetic run in fifty ended in another state."}, "notes": ["A learned potential took the relaxation's first steps, and DFT finished it. No distortion of lower symmetry was looked for, except any that an order of spins or orbitals brings, so the crystal may be unstable against one.", "The hull is built from a list of measured and predicted phases of these elements, in the same method. Most of those were relaxed by a learned potential and then loosely by DFT, which in a few left the potential's cell as it was.", "The states at the Fermi level are averaged over about 0.1 eV.", "The formation energy is relative to double hcp Pr, fcc Pd (ferromagnetic in r²SCAN, unlike the real metal; the moments lower that metal by about 10 meV per Pd atom) and O₂ molecules.", "Our list of phases has no other structure of this formula, so none was compared.", "Pr is calculated as trivalent, with its 4f electrons held in the core, so their moment and levels are left out. Its PAW file is pslibrary's, regenerated with an added f projector that was set by agreement with VASP.", "Holding 4f in the core leaves false steps in formation energy from one lanthanide to the next. In our tests against measurement, and relative to La₂O₃, the sesquioxides in plain r²SCAN are bound too weakly by 0.4 eV for each Pr, 0.25 for Nd and 0.1 for Sm, and too strongly by up to 0.1 for Tb to Er and 0.2 for Tm. Gd's and Lu's, with 4f in the valence, are 0.15 and 0.2 too weak on that scale. The steps are smaller in alloys. The energy above the hull mostly cancels these steps. A frozen 4f shell overstates the lanthanides' contraction.", "Without a U, r²SCAN can turn an insulating oxide or halide with moments into a metal.", "r²SCAN can give a metal moments that are too large, or that the real one lacks, and can choose the wrong order."], "caution": "Some of these results are doubtful; see the notes after them.", "values": {"formation_energy_eV_per_atom": -1.725, "energy_above_hull_meV_per_atom": 0, "band_gap_eV": 0.0, "states_at_fermi_level_per_eV_per_atom": 0.55, "unenhanced_sommerfeld_coefficient_mJ_per_K2_per_mol_of_atoms": 1.3, "density_g_per_cm3": 7.78, "volume_Å3_per_atom": 12.74, "magnetic_order_without_4f_moments": "ferromagnetic", "kind_of_order_is_decided_in_this_method": false, "net_moment_without_4f_moments_μB_per_formula_unit": 0.31, "dimensions_of_bonding": 3, "is_polar": false, "nearest_neighbours_Å": {"Pd–O": 2.0, "Pr–O": 2.45}, "neighbours": {"Pr": "8 O (4 at 2.45 and 4 at 2.53 Å) [distorted PrO₈ triangular dodecahedron]", "Pd": "4 O (2 at 2.00 and 2 at 2.01 Å) and 2 Pd at 2.95 Å [PdO₄ square, angles 85 to 95°]", "O": "2 Pd at 2.00 and 2.01 Å (111° apart) and 2 Pr at 2.45 and 2.53 Å"}, "shortest_distances_of_other_pairs_Å": {"Pr–Pd": 3.54, "Pr–Pr": 3.91}, "lowest_mixture_of_other_formulas": [{"formula": "Pr2Pd2O7", "space_group": "Fd-3m", "share_of_atoms": 0.393, "formation_energy_eV_per_atom": -1.974, "structure_is_from": "Alexandria"}, {"formula": "Pr2Pd2O5", "space_group": "P4_2/m", "share_of_atoms": 0.321, "formation_energy_eV_per_atom": -2.319, "structure_is_by_analogy": true}, {"formula": "PdO", "space_group": "P4_2/mmc", "share_of_atoms": 0.286, "formation_energy_eV_per_atom": -0.586, "structure_is_from": "the Materials Project"}], "energy_above_that_mixture_meV_per_atom": -37}, "structure": {"origin_choice": 2, "cell": {"a": 5.904, "c": 10.231}, "sites": [["Pr", "4a", 0, 0.25, 0.125], ["Pd", "8d", 0, 0, 0.5], ["O", "16f", 0.1487, 0.0466, 0.3248]], "relaxed_in": "r²SCAN", "before_relaxation": {"source": "a calculated one from the Materials Project", "space_group": "I4_1/a", "origin_choice": 2, "cell": {"a": 5.903, "c": 10.228}, "sites": [["Pr", "4a", 0, 0.25, 0.125], ["Pd", "8d", 0, 0, 0.5], ["O", "16f", 0.1489, 0.047, 0.3248]]}}, "notes_on_the_results": {"notes": ["Through its 8 O, Pr shares edges with 4 Pr and 4 Pd, and corners with 8 Pd. Through its 4 O, Pd shares edges with 2 Pr, and corners with 4 Pr and 4 Pd (Pd–O–Pd 111°).", "The relaxed crystal is itself among the listed phases, one from the Materials Project, and the Materials Project or the COD lists a sample in its space group.", "The magnetic order is undecided, since the runs disagree on how the lowest states rank."]}, "run_times": {"relaxation_and_ground_state": ["Our DFT code, r²SCAN single point, 4 runs (14 atoms): from 8 s (128 k-points, light settings) to 16 s (4×4×4 k-mesh, spin-polarised) on 4 vCPUs (AMD EPYC), summing to 47 s.", "Our DFT code, r²SCAN single point, 9 runs: from 8 s (14 atoms, 576 k-points) to 3.0 min (28 atoms, 64 k-points, spin-polarised, light settings) on 16 vCPUs, summing to 4.9 min.", "Our DFT code, r²SCAN relaxation, 2 runs (14 atoms, 245 k-points, spin-polarised): 9 s (5 steps) and 17 s (6 steps) on 16 vCPUs (AMD EPYC).", "Our DFT code, r²SCAN single point, 2 runs (14 atoms, 576 k-points, spin-polarised): 1.8 to 2.0 min each on 16 vCPUs (AMD EPYC).", "Our DFT code, r²SCAN single point with band energies (14 atoms, 576 k-points, bands at 168 k-points, spin-polarised): 17 s on 16 vCPUs (AMD EPYC).", "Together these used 2.6 vCPU-hours."]}}